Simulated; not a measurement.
{"formula": "Ni8GeSi7", "space_group": "P-1", "property": "surface energy and work function", "of": {"face": "(0 1 -1)", "termination": "Ni, with Si at 0.15 Å, Si at 0.69 Å and Ni at 0.92 Å beneath it as cut"}, "method": {"name": "r²SCAN on a slab", "program": "dft", "known_error": "In our r²SCAN tests, work functions were 0.2 eV too low on average and up to 0.7 (37 faces of 16 crystals), and five elements' mean surface energies within 21% of measurement; compounds' are untested."}, "notes": ["The slab has no spin, so any moment that Ni would take up at the face is left out.", "The surface stress is rough: in our test on one face of a metal, it went from 0.8 to 1.9 N/m with the mesh and the thickness.", "The cut isn't flat, but goes round some atoms.", "The cut breaks 23.9 Ni–Si (2.30 to 2.40 Å), 10.2 Ni–Ni (2.64 to 2.72 Å), 5.1 Si–Si (2.65 to 2.66 Å), 3.4 Ge–Si (2.69 Å) and 3.4 Ni–Ge (2.36 Å) bonds per nm², for the two new faces together.", "The slab is bare and stoichiometric. A learned potential (PET-OMat) chose its cut and starting positions, from which r²SCAN relaxed it. A reconstruction may have been missed, and no other thickness was tried."], "structure": {"cell": {"a": 7.595, "b": 7.601, "c": 8.454, "alpha": 114.23, "beta": 114.23, "gamma": 94.96}, "sites": [["Ni", "2i", 0.0291, 0.3311, 0.3689], ["Ni", "2i", 0.0925, 0.2785, 0.8823], ["Ni", "2i", 0.164, 0.9787, 0.6308], ["Ni", "2i", 0.2211, 0.9097, 0.1235], ["Ni", "2i", 0.2841, 0.593, 0.8788], ["Ni", "2i", 0.343, 0.5288, 0.375], ["Ni", "2i", 0.4124, 0.2215, 0.1267], ["Ni", "2i", 0.4712, 0.161, 0.625], ["Ge", "2i", 0.0529, 0.6401, 0.3746], ["Si", "2i", 0.1126, 0.1919, 0.1249], ["Si", "2i", 0.1389, 0.0536, 0.3737], ["Si", "2i", 0.1954, 0.611, 0.1238], ["Si", "2i", 0.3077, 0.8912, 0.8758], ["Si", "2i", 0.3594, 0.4432, 0.6238], ["Si", "2i", 0.3886, 0.3074, 0.8754], ["Si", "2i", 0.447, 0.8625, 0.6262]], "relaxed_in": "r²SCAN", "starting_structure": "an ordered model of a disordered alloy, made by putting other elements into a structure from the Materials Project or the Crystallography Open Database and relaxing it with the learned potential PET-OMat", "slab": {"atoms": 64, "thickness_A": 13.2, "surface_cell": {"a": 7.6, "b": 8.46, "gamma": 114.2}}}, "values": {"surface_energy_J_per_m2": 1.84, "work_function_eV": 4.67, "tensile_surface_stress_averaged_over_directions_N_per_m": 1.9, "outer_atoms_move_out_from_slab_middle_A": {"Ni": -0.4}}, "ground_state": {"method": "r²SCAN", "program": "dft", "energy_above_hull_meV_per_atom": 12, "magnetic_order": "none"}, "notes_on_the_results": {"notes": ["Another cut of this face gives 1.82 J/m²."]}, "run_times": {"this_property": ["The learned potential PET-OMat, first guess at the structure, which DFT may not use (32 atoms): 11 s on 4 vCPUs (AMD EPYC).", "The learned potential PET-OMat, screening and relaxations of candidate slabs, 4 runs (at most 112 atoms): from 57 s (1 face) to 4.1 min (14 faces) on 16 vCPUs (AMD EPYC), summing to 7.7 min.", "r²SCAN relaxation in a fixed cell, 5 runs (64 atoms, 25 k-points, cell with vacuum): from 73 s (5 steps) to 3.0 min (10 steps) on 16 vCPUs (AMD EPYC), summing to 9.9 min.", "r²SCAN single point, 8 runs: from 2.0 min (64 atoms, 56 k-points, cell with vacuum) to 3.8 min (32 atoms, 640 k-points) on 16 vCPUs (AMD EPYC), summing to 21 min.", "Together these used 10 vCPU-hours.", "These runs were for 5 cuts of its faces together."]}}